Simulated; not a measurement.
{"formula": "Sr3ZnTa2O9", "space_group": "P-3m1", "property": "spin–orbit splittings at the band edges", "method": {"name": "r²SCAN with spin–orbit coupling", "program": "dft", "known_error": "In our tests on 11 semiconductors with no atom heavier than tellurium, r²SCAN's split-off energies were typically 5% under the measured ones (in Carrier and Wei, arXiv:cond-mat/0403409), while its gaps are usually too narrow, and its spin splittings have had only one test against measurement (Sakano et al., arXiv:1205.3005)."}, "notes": ["The bands, and so the gap, were made self-consistent with spin–orbit coupling, with no atom moved.", "The crystal has an inversion, which with time reversal keeps every level twofold, so no band's spins are split.", "The remaining notes are on the crystal's structure and ground state.", "In a wide-gap oxide of Ti, V, Nb, Ta, Mo or W, the gap in r²SCAN is typically 0 to 15% below the measured edge of absorption, by our tests.", "With spin–orbit coupling a gap in r²SCAN is usually too narrow, so it needn't be nearer the real one than the gap without."], "structure": {"cell": {"a": 5.668, "c": 6.978}, "sites": [["Sr", "1a", 0, 0, 0], ["Sr", "2d", "1/3", "2/3", 0.34], ["Zn", "1b", 0, 0, 0.5], ["Ta", "2d", "1/3", "2/3", 0.8228], ["O", "3e", 0.5, 0, 0], ["O", "6i", 0.1699, 0.8301, 0.6738]], "relaxed_in": "r²SCAN", "starting_structure": "a calculated one from the Materials Project"}, "values": {"r²SCAN_gap_without_the_coupling_eV": 3.89, "r²SCAN_gap_with_the_coupling_eV": 3.73, "valence_top_at": "A", "conduction_bottom_at": "Γ", "valence_spin_splitting_meV": 0, "valence_spin_splitting_coefficient_α_eV_Å": 0, "conduction_split_off_energy_eV": 0.34, "conduction_spin_splitting_meV": 0, "conduction_spin_splitting_coefficient_α_eV_Å": 0}, "ground_state": {"method": "r²SCAN", "program": "dft", "energy_above_hull_meV_per_atom": 0, "magnetic_order": "none"}, "notes_on_the_results": {"notes": ["Without the coupling, the conduction edge at Γ has three levels within 186 meV. With it, the second pair of levels there lies 174 meV higher than the first, and the third 454 meV higher. That fits one threefold level which the crystal field has split, with a split-off energy of 338 meV, though the levels' orbitals weren't examined.", "Without the coupling, the valence edge isn't a threefold level that lies clear of the other bands, so it gets no split-off energy."]}, "run_times": {"this_property": ["r²SCAN+SOC single point with band energies (15 atoms, 4×4×4 k-mesh, with a search for the band edges): 98 s on 16 vCPUs (AMD EPYC)."]}}